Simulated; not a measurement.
{"formula": "V2N", "space_group": "P-31m", "property": "relaxed structure and formation energy", "method": {"name": "r²SCAN", "program": "dft", "known_error": "On compounds other than oxides and halides in our tests, it missed measured formation enthalpies by 0.06 eV per atom and volumes by 1.6% on average. Its competing phases and elements may have used any of our builds. Put on one zero, their energies agreed within 0.13 meV per atom in nine of ten, but about one magnetic run in fifty ended in another state."}, "notes": ["A learned potential took the relaxation's first steps, and DFT finished it. No distortion of lower symmetry was looked for, except any that an order of spins or orbitals brings, so the crystal may be unstable against one.", "The hull is built from a list of measured and predicted phases of these elements, in the same method. Most of those were relaxed by a learned potential and then loosely by DFT, which in a few left the potential's cell as it was.", "In our tests the cohesive energies of 22 transition metals missed by 0.4 eV per atom on average, and a compound carries its elements' errors in proportion.", "The states at the Fermi level are averaged over about 0.1 eV.", "A label such as N1 counts that element's sites, in the structure's order.", "The formation energy is relative to bcc V and N₂ molecules.", "The relaxed crystal is itself among the listed phases, one from the Materials Project."], "structure": {"cell": {"a": 4.874, "c": 4.519}, "sites": [["V", "6k", 0.3371, 0, 0.2455], ["N", "1a", 0, 0, 0], ["N", "2d", "1/3", "2/3", 0.5]], "relaxed_in": "r²SCAN", "before_relaxation": {"source": "a calculated one from the Materials Project", "space_group": "P-31m", "cell": {"a": 4.887, "c": 4.526}, "sites": [["V", "6k", 0.3378, 0, 0.2446], ["N", "1a", 0, 0, 0], ["N", "2d", "1/3", "2/3", 0.5]]}}, "values": {"formation_energy_eV_per_atom": -1.094, "energy_above_hull_meV_per_atom": 0, "cohesive_energy_eV_per_atom": 5.8, "band_gap_eV": 0.0, "states_at_fermi_level_per_eV_per_atom": 0.51, "unenhanced_sommerfeld_coefficient_mJ_per_K2_per_mol_of_atoms": 1.21, "density_g_per_cm3": 6.21, "volume_Å3_per_atom": 10.33, "magnetic_order": "none", "dimensions_of_bonding": 3, "is_polar": false, "nearest_neighbours_Å": {"V–N": 1.98}, "neighbours": {"V": "3 N at 1.98 Å and 12 V at 2.73 to 2.85 Å", "N1": "6 V at 1.98 Å [NV₆ octahedron]", "N2": "6 V at 1.98 Å [NV₆ octahedron]"}, "lowest_mixture_of_other_formulas": [{"formula": "V3N2", "space_group": "R-3c", "share_of_atoms": 0.769, "formation_energy_eV_per_atom": -1.151, "structure_is_by_analogy": true}, {"formula": "V8N", "space_group": "P4_2/mnm", "share_of_atoms": 0.231, "formation_energy_eV_per_atom": -0.387, "structure_is_from": "the Materials Project"}], "energy_above_that_mixture_meV_per_atom": -119}, "measured": ["Measured: density 5.99 g/cm³ (hexagonal, theoretical density).", "Measured: density 5.99 g/cm³.", "Measured: formation enthalpy -264.5 kJ/mol (298 K)."], "notes_on_the_results": {"notes": ["Through its 3 N, V shares an edge with 1 V, and corners with 13 V (V–N–V 88 to 180°).", "Another structure of this formula, one built by analogy with a form of Mn₂N, in space group Pbcn, lies 2 meV per atom above the crystal, which counts as a tie, and has nearly the same volume.", "No lower state came from starting with parallel or opposed spins."]}, "run_times": {"relaxation_and_ground_state": ["The learned potential PET-OMat, first guess at the structure, which DFT may not use (9 atoms): 8 s on 4 vCPUs (Intel Xeon).", "r²SCAN single point, 8 runs: from 3 s (9 atoms, 392 k-points, light settings) to 46 s (9 atoms, 392 k-points, spin-polarised, light settings) on 4 vCPUs, summing to 1.9 min.", "r²SCAN single point, 2 runs (spin-polarised, light settings): 7 s (18 atoms, 196 k-points) and 9 s (9 atoms, 392 k-points) on 16 vCPUs (Intel Xeon).", "r²SCAN relaxation (9 atoms, 576 k-points, 6 steps): 12 s on 4 vCPUs (AMD EPYC 9R45).", "r²SCAN single point with band energies (9 atoms, 576 k-points, bands at 280 k-points): 25 s on 4 vCPUs (Intel Xeon Platinum 8259CL).", "Together these used 15 vCPU-minutes."]}}